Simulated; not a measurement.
{"formula": "VW6Mo5", "space_group": "Immm", "property": "electric field gradients and quadrupole couplings", "method": {"name": "r²SCAN", "program": "dft", "known_error": "In our tests on 74 crystals, 83 quadrupole couplings of various elements lay typically 10% from the measured ones, and within 25% four times in five, though small ones can be far off."}, "notes": ["Spin–orbit coupling is left out, which can move the gradients at and beside W. In our tests it moved some heavy elements' by next to nothing, and Bi's in Bi₂Se₃ by over half."], "caution": "Some of these results are doubtful; see the notes after them.", "values": {"sites": null}, "structure": {"cell": {"a": 4.45, "b": 6.285, "c": 13.346}, "sites": [["V", "2a", 0, 0, 0], ["W", "4h", 0, 0.2525, 0.5], ["W", "8l", 0, 0.2487, 0.1657], ["Mo", "2d", 0.5, 0, 0.5], ["Mo", "4i", 0, 0, 0.3334], ["Mo", "4j", 0.5, 0, 0.1659]], "relaxed_in": "r²SCAN", "starting_structure": "a calculated one from the Alexandria database"}, "ground_state": {"method": "r²SCAN", "program": "dft", "energy_above_hull_meV_per_atom": 7, "magnetic_order": "none"}, "notes_on_the_results": {"notes": ["The gradients are for atoms at rest. Vzz is the tensor's principal value of largest size, in 10²¹ V/m², and η its asymmetry. C_Q is the size of eQVzz/h, for ⁵¹V, which has spin 7/2 and Q = −52 mb (Stone, IAEA, INDC(NDS)-0833, 2021). A site's number counts its element's sites in the structure's order. None is given as a value, since a gradient at V didn't settle.", "The gradient at V didn't settle, since its Vzz of about −0.20 changes by 0.10 on a coarser mesh of k-points.", "Vzz at other sites: W1 −1.05, W2 +1.19, Mo1 −0.40, Mo2 +0.12 (with η = 0.89, so of unsure sign), Mo3 +0.07. Vzz at W and Mo is unsure, since it changes much with the k-points.", "At another element's site that isn't called unsure, a coarser mesh of k-points may change the gradient by up to a quarter, or by 0.04 × 10²¹ V/m² where it is small."]}, "run_times": {"this_property": ["r²SCAN single point with electric field gradients (12 atoms, 1,080 k-points): 17 s on 16 vCPUs (AMD EPYC).", "r²SCAN single point with electric field gradients (12 atoms, 480 k-points): 29 s on 4 vCPUs (AMD EPYC).", "Together these used 6.5 vCPU-minutes."]}}